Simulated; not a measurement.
{"formula": "C10H10O6", "space_group": "P-1", "property": "Bader charges", "method": {"name": "r²SCAN+rVV10, with Bader's analysis of the density", "program": "our DFT code", "known_error": "In our tests on over 100 crystals, our DFT code's and VASP's mean charges of an element differed by 0.01 e in the median, and by about 0.3 e at most, in perchlorates, where our DFT code's match a calculation with all the electrons."}, "notes": ["Sites are numbered by element in the order of the structure's list, and are given only where an element's atoms differ by 0.05 e or more.", "A Bader charge is not an oxidation state: in a salt it's usually smaller, and in an alloy it also counts how the atoms share the space.", "Our own script averages the atoms' charges, and gives any maximum of the density on a bond between two like atoms of a non-metal or metalloid to those atoms.", "The remaining notes are on the crystal's structure and ground state.", "In a crystal of molecules, the gap in r²SCAN+rVV10 was typically 35 to 45% narrower than by G₀W₀ in our tests."], "structure": {"cell": {"a": 6.318, "b": 6.768, "c": 6.662, "alpha": 103.05, "beta": 115.58, "gamma": 107.34}, "sites": [["C", "2i", 0.0269, 0.2081, 0.1295], ["C", "2i", 0.0692, 0.2988, 0.6593], ["C", "2i", 0.1485, 0.5377, 0.8145], ["C", "2i", 0.2169, 0.9558, 0.0752], ["C", "2i", 0.2429, 0.1628, 0.2045], ["H", "2i", 0.2176, 0.0919, 0.6262], ["H", "2i", 0.2329, 0.5557, 1.0039], ["H", "2i", 0.304, 0.6539, 0.8054], ["H", "2i", 0.3882, 0.9259, 0.139], ["H", "2i", 0.4318, 0.2889, 0.3655], ["O", "2i", 0.0718, 0.4183, 0.2665], ["O", "2i", 0.158, 0.8396, 0.5015], ["O", "2i", 0.2728, 0.2574, 0.7211]], "relaxed_in": "r²SCAN+rVV10", "starting_structure": "a measured one from the Crystallography Open Database"}, "values": {"mean_charges_e": {"C": 0.53, "H": 0.2, "O": -1.22}, "charges_of_unlike_sites_e": {"C1": 0.46, "C2": 1.7, "C3": 0.5, "C4": -0.02, "C5": -0.01, "H1": 0.66, "H2": 0.1, "H3": 0.1, "H4": 0.07, "H5": 0.09, "O1": -1.16, "O2": -1.25, "O3": -1.24}, "mean_basin_volumes_Å3": {"C": 8.3, "H": 4.9, "O": 15.1}}, "ground_state": {"method": "r²SCAN+rVV10", "program": "our DFT code", "energy_above_hull_meV_per_atom": 212, "magnetic_order": "none"}, "notes_on_the_results": {"notes": ["The remaining notes are on the crystal's structure and ground state.", "Its volume ends 8% smaller than in the measured structure from which it began. The calculation leaves out thermal and zero-point expansion."]}, "run_times": {"this_property": ["Our DFT code, r²SCAN+rVV10 single point with Bader charges (26 atoms, 6×6×6 k-mesh): 14 s on 16 vCPUs (AMD EPYC)."]}}